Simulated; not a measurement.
{"formula": "Sr3AlSb3", "space_group": "Cmce", "property": "dielectric response", "method": {"name": "r²SCAN perturbation theory for the field, and r²SCAN+rVV10 finite displacements for the vibrations, at 0 K", "program": "dft", "known_error": "In our tests against measurements, in r²SCAN, electronic permittivities of main-group and closed-shell compounds were typically 4% too high (65 crystals), and static ones under 20 were 4% off (85, mostly measured at room temperature)."}, "notes": ["In our tests on crystals that have gaps under 1.5 eV and no Pb or Bi, the electronic permittivity was up to 40% off.", "The indices and the reflectance, at normal incidence, hold well below the gap and above the vibrations, and the polarisability is by Clausius and Mossotti's relation. A single permittivity is a mean over directions, and the single index and the reflectance follow from the mean electronic permittivity. The principal indices are listed lowest first, and the birefringence is their spread.", "Tensors have x along a and y in the plane of a and b, and a Born tensor is that of the atom at its site's listed position, with a row for each direction of the field. An element's sites are numbered in the structure's order.", "The listed frequencies are harmonic, at Γ and transverse, with each degenerate set given once. Stability away from Γ wasn't calculated.", "The values leave out spin–orbit coupling.", "The remaining notes are on the crystal's structure and ground state.", "Without spin–orbit coupling, a narrow gap in r²SCAN+rVV10 of a compound of Sb, Te, Hg or Tl can be too wide as well as too narrow.", "With spin–orbit coupling a gap in r²SCAN+rVV10 is usually too narrow, so it needn't be nearer the real one than the gap without."], "caution": "Some of these results are doubtful; see the notes after them.", "values": {"static_permittivity": 15.7, "electronic_permittivity": 9.01, "ionic_permittivity": 6.67, "refractive_index": 3.0, "principal_refractive_indices": [2.934, 3.009, 3.062], "birefringence": 0.128, "reflectance_below_the_gap": 0.25, "electronic_polarisability_Å3_per_formula_unit": 41.4, "static_permittivity_tensor": [[16.7, 0, 0], [0, 15.4, 0], [0, 0, 15.0]], "electronic_permittivity_tensor": [[9.37, 0, 0], [0, 8.61, 0], [0, 0, 9.05]], "born_charges_e": [{"site": "Sr1", "mean": 2.23, "tensor": [[1.91, 0, 0], [0, 2.38, -0.58], [0, -0.14, 2.4]]}, {"site": "Sr2", "mean": 2.46, "tensor": [[2.61, -0.02, 0.03], [-0.45, 2.42, 0.45], [-0.05, 0.02, 2.34]]}, {"site": "Al", "mean": 1.91, "tensor": [[2.46, 0, 0], [0, 1.55, -0.41], [0, -0.56, 1.73]]}, {"site": "Sb1", "mean": -2.76, "tensor": [[-3.08, 0, 0], [0, -2.73, 0.48], [0, 0.53, -2.45]]}, {"site": "Sb2", "mean": -3.15, "tensor": [[-3.26, -0.3, -0.51], [-0.23, -3.01, -0.29], [-0.5, -0.35, -3.17]]}], "infrared_active_frequencies_cm-1": [34, 53, 59, 61, 68, 72, 79, 85, 88, 89, 93, 98, 103, 106, 108, 112, 113, 113, 118, 120, 125, 126, 129, 132, 143, 284, 292, 298, 304, 307], "permittivity_that_each_adds": [0.06, 0.01, 0.0, 0.01, 0.0, 0.01, 0.19, 0.16, 0.06, 0.68, 0.07, 0.23, 0.25, 0.17, 0.48, 1.13, 0.02, 0.04, 0.39, 0.01, 0.42, 0.66, 0.5, 0.49, 0.14, 0.26, 0.11, 0.08, 0.03, 0.0], "other_optical_frequencies_cm-1": [33, 42, 42, 48, 55, 57, 61, 65, 72, 74, 75, 78, 80, 83, 83, 89, 89, 91, 92, 93, 98, 99, 101, 105, 105, 106, 107, 110, 111, 112, 116, 117, 119, 119, 120, 121, 122, 122, 125, 125, 127, 145, 154, 156, 267, 267, 278, 287, 289, 302, 307], "highest_polar_longitudinal_frequency_cm-1": 308}, "structure": {"cell": {"a": 20.419, "b": 6.906, "c": 13.525}, "sites": [["Sr", "8f", 0, 0.1888, 0.1466], ["Sr", "16g", 0.1758, 0.1968, 0.8702], ["Al", "8d", 0.4138, 0, 0], ["Sb", "8f", 0, 0.2126, 0.3929], ["Sb", "16g", 0.1605, 0.2114, 0.6223]], "relaxed_in": "r²SCAN+rVV10", "starting_structure": "a calculated one from the Materials Project"}, "ground_state": {"method": "r²SCAN+rVV10", "program": "dft", "energy_above_hull_meV_per_atom": 0, "magnetic_order": "none"}, "notes_on_the_results": {"notes": ["The least direct gap is only 0.80 eV in r²SCAN+rVV10, whose gaps are usually too narrow, so the electronic permittivity and the figures that grow with it may be too large. In our tests r²SCAN's ε∞ was 7% above measurement in GaAs, but 29% in Cu₂O, whose band edge has d states.", "Of the 6.67 that the ions add to the mean permittivity, 1.13 comes from the vibration at 112 cm⁻¹ (kinetic energy 54% Sb and 44% Sr), 0.68 from that at 89 cm⁻¹ (67% Sb and 28% Sr) and 0.66 from that at 126 cm⁻¹ (68% Sr and 32% Sb). The lowest vibration that adds 0.1 or more is at 79 cm⁻¹ (53% Sr and 47% Sb), and adds 0.19. The polar vibrations' mean frequency, weighted by what each adds and taken over inverse squares, is 112 cm⁻¹. That leaves out those under 79 cm⁻¹, which together add only 0.10.", "The lowest optical vibration's kinetic energy is 58% Sb and 38% Sr, and the highest one's 88% Al and 10% Sb.", "The structure's symmetry forbids piezoelectricity.", "The remaining notes are on the crystal's structure and ground state.", "The ground state's band edges weren't searched for again with spin–orbit coupling, so its gap with that may be too wide."]}, "run_times": {"this_property": ["r²SCAN+rVV10 finite-difference Γ-point phonons with their ground state (28 atoms, 48 k-points): 25 s on one H100 GPU.", "r²SCAN DFPT permittivity and Born charges with their ground state (28 atoms, 48 k-points, further k-points of its own for the field's response): 12 s on one H100 GPU.", "Together these used 37 s of an H100."]}}